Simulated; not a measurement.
{"formula": "Au5Zn5Al2", "space_group": "R-3m", "property": "optical response and colour of a metal", "method": {"name": "r²SCAN", "program": "dft", "known_error": "In our tests on 21 metals, its reflectance near 633 nm missed the measured one by 4 percentage points in the median, but by 19 to 28 in copper, TiN and AuAl₂, and in an earlier test by 38 in VN."}, "notes": ["The spectrum is that of independent particles, without local fields or spin–orbit coupling. The free electrons' damping isn't calculated, but taken as 0.1 eV. The transitions between bands are smeared by 0.1 eV, and their lifetimes, which would smooth peaks and dips, are left out.", "A reflectance is a flat surface's at normal incidence, and the colour is that of its mirror reflection in daylight. They and ε are means over polarisations. The film is free-standing and has that mean ε, and the sunlight is AM1.5G. The sphere is far smaller than the wavelength, and a value for a range is a mean over photon energy.", "r²SCAN puts the filled d bands of Au too high, so any transitions from them begin too low, in a true metal by some tenths of an eV.", "The lowest plasmon is taken as the first energy at which ε₁ rises through zero with an ε₂ under 2, or under 5 if that zero is sharp. The strongest peak of energy loss can lie far higher. Over 8 eV ε₁ often grazes zero, so the plasmon can be many eV wide, and another zero could have counted. Its energy hasn't been tested against measurement."], "values": {"unscreened_plasma_energy_of_free_electrons_eV": 6.98, "least_unscreened_plasma_energy_over_polarisations_eV": 5.57, "polarisation_of_plasmon_and_onset": "across c", "lowest_plasmon_eV": 12.33, "interband_onset_eV": null, "reflectance_percent": {"450 nm": 74, "550 nm": 74, "633 nm": 74, "650 nm": 74}, "permittivity_at_633_nm": {"ε1": -21, "ε2": 26}, "interband_ε2": {"0.5 eV": 71, "0.75 eV": 56, "1 eV": 48, "1.25 eV": 38, "1.5 eV": 32, "2 eV": 24, "3 eV": 8.7, "5 eV": 3.6}, "plasmonic_quality_−ε1/ε2_at_633_nm": 0.8, "colour_CIELAB": {"L*": 89, "a*": 0, "b*": 0, "C*": 0}, "sunlight_absorbed_by_an_opaque_piece_percent": 23, "daylight_through_a_10_nm_film_percent": 17, "width_of_hyperbolic_range_eV": 0.0, "absorption_of_a_small_sphere_in_water_um2_per_um3": {"400 to 700 nm": 11, "700 to 1350 nm": 2.7}, "mean_interband_ε2_from_800_to_2500_nm": 47}, "structure": {"cell": {"a": 4.356, "c": 36.077}, "sites": [["Au", "3a", 0, 0, 0], ["Au", "6c", 0, 0, 0.1433], ["Au", "6c", 0, 0, 0.3877], ["Zn", "3b", 0, 0, 0.5], ["Zn", "6c", 0, 0, 0.2209], ["Zn", "6c", 0, 0, 0.3039], ["Al", "6c", 0, 0, 0.0743]], "relaxed_in": "r²SCAN", "starting_structure": "a calculated one from the Alexandria database"}, "ground_state": {"method": "r²SCAN", "program": "dft", "energy_above_hull_meV_per_atom": 84, "magnetic_order": "none"}, "notes_on_the_results": {"notes": ["The free electrons' plasma energy is 6.98 eV (7.6 across c and 5.6 along c). The plasmon is given for light polarised across c, where the crystal conducts best. With the transitions between bands, the lowest plasmon lies at 12.33 eV, where that polarisation's ε₁ rises through zero and ε₂, with the free electrons' part, is 1.7.", "For light polarised across c, the ε₂ of the transitions between bands is already over 1 at 0.3 eV, the lowest energy that is looked at, so no onset is given. A clear window, in which it stays under 1 just above the plasmon, is looked for only where the plasmon lies under 5 eV.", "At 633 nm, depending on the polarisation, it reflects 73% across c and 77% along c, a contrast of 5 points by the unrounded values.", "The absorption of a small sphere of it in water has no strong, clear peak between 0.5 and 5 eV, but rises to 140 μm² per μm³ by 5 eV. The sphere's plasmon needs ε₁ near −3.5 and a small ε₂.", "The remaining notes are on the crystal's structure and ground state.", "The crystal's relaxation began in space group C2/m with 12 atoms in the primitive cell, and ended within 0.03 Å of the higher symmetry of space group R-3m."]}, "run_times": {"this_property": ["r²SCAN single point with independent-particle optics (12 atoms, 300 k-points, 143 bands, k·p interpolation between the k-points): 58 s on 16 vCPUs (AMD EPYC)."]}}